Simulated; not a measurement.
{"formula": "NaSr2IO6", "space_group": "P2_1/c", "property": "Seebeck coefficient against doping and temperature", "of": {"carriers": "electrons"}, "method": {"name": "Boltzmann equation at a constant relaxation time, on HSE06's bands with spin–orbit coupling, as our own script fitted them to its levels and r²SCAN's", "program": "The DFT code and BoltzTraP2 26.3.1", "known_error": "In our only tests with gaps over 1 eV in r²SCAN, on three oxides and TiCoSb, whose gaps reach 2.2 eV, it fell short of all 14 measured coefficients, typically by a third. Our checks add no k-points between the lines that a note describes, so a value can occasionally be off by several times what they show, above all where many bands cross near an edge, as in a supercell."}, "notes": ["Each mass is that of one parabolic band with as many electrons and the same conductivity or Seebeck coefficient.", "The values without an axis are for grains of all orientations side by side. In so low a symmetry the axes are the conductivity's principal ones, which are found anew at each doping and temperature.", "While one sign of carrier conducts, the coefficient depends on how the relaxation time changes with energy, and not on its length. The second set of values has scattering in proportion to the density of states, which in doped crystals missed measurements by more, nearly always falling short, and sometimes had the wrong sign.", "The highest power factor is sought among the dopings of 10¹⁷ to 10²¹ per cm³ that give the coefficient the carriers' own sign, and leave the Fermi level within 0.5 eV of the gap.", "Doping only moves the Fermi level in the static crystal's bands, which is crude at 10²¹ per cm³. Phonon drag and polarons are left out, and whether the crystal can be so doped or so heated isn't calculated.", "The remaining notes are on the crystal's structure and ground state.", "The gap in r²SCAN is typically 20 to 30% too narrow, by our tests."], "caution": "Some of these results are doubtful; see the notes after them.", "structure": {"cell": {"a": 5.753, "b": 5.814, "c": 9.958, "beta": 125.25}, "sites": [["Na", "2a", 0, 0, 0], ["Sr", "4e", 0.2567, 0.0376, 0.7492], ["I", "2d", 0.5, 0, 0.5], ["O", "4e", 0.203, 0.0211, 0.2752], ["O", "4e", 0.274, 0.6891, 0.0348], ["O", "4e", 0.3568, 0.2386, 0.0413]], "relaxed_in": "r²SCAN", "starting_structure": "a calculated one from the Materials Project"}, "values": {"net_doping_per_cm3": [1e+18, 1e+19, 1e+20, 1e+21], "seebeck_coefficient_microvolt_per_K": {"300 K": [-422, -230, -80, null], "600 K": [-515, -319, -141, -38], "900 K": [-570, -373, -186, -57]}, "seebeck_coefficient_with_scattering_by_density_of_states_microvolt_per_K": {"300 K": [-374, -185, -49, null], "600 K": [-462, -267, -96, -4], "900 K": [-514, -317, -134, -9]}, "seebeck_coefficient_by_axis_microvolt_per_K": {"best conducting": {"300 K": [-423, -231, -80, null], "600 K": [-516, -320, -142, -40], "900 K": [-571, -374, -188, -60]}, "second": {"300 K": [-422, -230, -80, null], "600 K": [-515, -319, -141, -39], "900 K": [-570, -373, -186, -56]}, "third": {"300 K": [-422, -230, -79, null], "600 K": [-514, -318, -140, -36], "900 K": [-568, -371, -185, -54]}}, "conductivity_over_relaxation_time_1e18_per_ohm_m_s": {"300 K": [0.047, 0.47, 4.3, null], "600 K": [0.044, 0.44, 4.2, 30], "900 K": [0.041, 0.41, 4.0, 28]}, "conductivity_over_relaxation_time_by_axis_1e18_per_ohm_m_s": {"best conducting": {"300 K": [0.051, 0.51, 4.7, null], "600 K": [0.048, 0.48, 4.6, 33], "900 K": [0.045, 0.45, 4.3, 32]}, "second": {"300 K": [0.046, 0.46, 4.3, null], "600 K": [0.044, 0.43, 4.1, 29], "900 K": [0.041, 0.41, 3.9, 28]}, "third": {"300 K": [0.044, 0.43, 4.0, null], "600 K": [0.041, 0.41, 3.9, 26], "900 K": [0.038, 0.38, 3.6, 25]}}, "fermi_level_above_the_conduction_band_bottom_eV": {"300 K": [-0.06, 0.01, 0.13, null], "600 K": [-0.18, -0.06, 0.11, 0.49], "900 K": [-0.32, -0.14, 0.07, 0.48]}, "conductivity_mass_in_electron_masses": {"300 K": [0.6, 0.6, 0.65, null], "600 K": [0.64, 0.64, 0.68, 0.95], "900 K": [0.68, 0.68, 0.71, 0.99]}, "seebeck_mass_in_electron_masses": {"300 K": [0.57, 0.58, 0.6, null], "600 K": [0.59, 0.59, 0.6, 0.64], "900 K": [0.6, 0.6, 0.61, 0.64]}, "highest_power_factor_over_relaxation_time_1e10_W_per_m_K2_s": {"300 K": 3.1, "600 K": 8.3, "900 K": 14}, "doping_at_that_power_factor_per_cm3": {"300 K": 4e+19, "600 K": 1e+20, "900 K": 2e+20}, "seebeck_coefficient_at_that_power_factor_microvolt_per_K": {"300 K": -130, "600 K": -136, "900 K": -143}, "gap_of_these_bands_eV": 4.74}, "ground_state": {"method": "r²SCAN", "program": "dft", "energy_above_hull_meV_per_atom": 0, "magnetic_order": "none"}, "notes_on_the_results": {"notes": ["The bands are r²SCAN's, corrected by a fit to HSE06's own levels at 38 k-points. Near the edges the fit misses a point that is left out of it by about 2 meV, on average.", "The bands have a gap of 4.74 eV.", "Within 0.3 eV of their bottom, the conduction bands have minima at Γ (one valley).", "The sums count the calculated bands' states within 1.2 eV of the band edges, with BoltzTraP2's limit on the Fermi function's argument (fd._FD_XMAX) set to 60. For the second set, our script finds the mean squared velocity at each energy in bins of 0.005 meV, on up to eight randomly shifted k-meshes.", "BoltzTraP2 interpolated the bands from 538 k-points that symmetry leaves distinct, and misses further points near the edges by about 1 meV. The crystal's lattice planes lie up to 8.1 Å apart, so each k-point near a band edge was put on a line of 12 across the zone, at right angles to those planes. As a check, the sums were repeated with lines of half as many, and with a Fourier series that is smoother from one line to the next, each time with other random shifts. That changes the given tables of Seebeck coefficients and conductivities by 5% or less, with a coefficient's size taken as at least 86 μV/K and at most 500.", "A null Seebeck coefficient at one doping is where the Fermi level would lie over 0.5 eV beyond the gap, which wasn't calculated.", "The remaining notes are on the crystal's structure and ground state.", "An estimate puts this formula's other structure higher. It rests on a stored DFT result in the DFT code's r²SCAN+rVV10, shifted by a fit to the scale of the DFT code's r²SCAN. Only the shift depends on a structure that a learned potential relaxed."]}, "run_times": {"this_property": ["r²SCAN+SOC single point with band energies, 5 runs (20 atoms, 36 k-points): from 15 s (bands at 13 k-points) to 44 s (bands at 95 k-points) on 16 vCPUs (AMD EPYC), summing to 2.3 min.", "Gaussian-process model of a hybrid's correction to the bands, 3 runs: 1 to 2 s each on 4 vCPUs (Intel Xeon), summing to 5 s.", "HSE06+SOC single point with band energies, 3 runs (20 atoms, 18 k-points, light settings): from 67 s (bands at 9 k-points) to 69 s (bands at 12 k-points) on 32 vCPUs (AMD EPYC), summing to 3.4 min.", "r²SCAN+SOC single point with band energies, 5 runs (20 atoms, 36 k-points): from 42 s (bands at 81 k-points) to 2.3 min (bands at 80 k-points) on 16 vCPUs (Intel Xeon), summing to 8.2 min.", "BoltzTraP2, band interpolation and Boltzmann transport, 3 runs (20 atoms, 16 bands): from 23 s (334 irreducible k-points) to 34 s (538 irreducible k-points) on 4 vCPUs (AMD EPYC), summing to 80 s.", "BoltzTraP2, band interpolation and search for valleys (20 atoms, 16 bands, 141 irreducible k-points): 4 s on 4 vCPUs (AMD EPYC).", "Together these used 4.7 vCPU-hours."]}}